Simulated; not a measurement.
{"formula": "CaFeGe2O6", "space_group": "C2/c", "property": "lattice thermal conductivity", "of": {"temperature_K": 300}, "method": {"name": "harmonic phonons by finite displacements in r²SCAN+U", "program": "Our DFT code for the forces and phonopy 4.13 for the interpolation, with our own scripts for the force constants and sums", "known_error": "In our tests of r²SCAN, 11 of 136 crystals with a measured structure had an imaginary mode, and in 7 crystals whose lowest mode was at 20i to 73i cm⁻¹, VASP's lay within 9 cm⁻¹ of it."}, "notes": ["Its magnetic state has less symmetry than its space group, as has any distortion that comes with it, which can split modes, and where it makes two kinds of one named point, the softer is listed.", "Wavevectors q are in the reciprocal axes of the conventional cell.", "The remaining notes are on the crystal's structure and ground state.", "In our tests on oxides, the gap in r²SCAN with a U missed measured ones by 0.5 eV on average, and was about as often too wide as too narrow.", "r²SCAN+U can choose the wrong magnetic order, or give one to a crystal that really has none."], "caution": "Some of these results are doubtful; see the notes after them.", "structure": {"cell": {"a": 10.187, "b": 9.055, "c": 5.433, "beta": 103.82}, "sites": [["Ca", "4e", 0, 0.1948, 0.25], ["Fe", "4e", 0, 0.588, 0.25], ["Ge", "8f", 0.2139, 0.0985, 0.7713], ["O", "8f", 0.1116, 0.4053, 0.142], ["O", "8f", 0.1324, 0.2581, 0.6521], ["O", "8f", 0.1427, 0.0332, 0.0232]], "relaxed_in": "r²SCAN+U (U = 2.5 eV on Fe)", "starting_structure": "a calculated one from the Materials Project"}, "values": {"conductivity_W_per_m_K": null}, "ground_state": {"method": "r²SCAN+U", "program": "our DFT code", "energy_above_hull_meV_per_atom": 6, "magnetic_order": "antiferromagnetic"}, "notes_on_the_results": {"notes": ["No conductivity was calculated, since the Boltzmann equation needs every phonon to be real.", "There are imaginary modes at 3 of the 8 wavevectors that were calculated. The lowest calculated mode is 190i cm⁻¹ at the zone-boundary point q = (1, 0, 0). It has 78% of its kinetic energy on O and 11% on Ge. O moves furthest. So the crystal would distort at 0 K, unless zero-point motion prevents it. Heat can make such a structure stable, which harmonic phonons can't show.", "The remaining notes are on the crystal's structure and ground state.", "The crystal's relaxation began in space group P-1 with 20 atoms in the primitive cell, and ended within 0.03 Å of the higher symmetry of space group C2/c."]}, "run_times": {"this_property": ["Our DFT code, r²SCAN+U single point, 271 runs (spin-polarised): from 47 s (40 atoms, 48 k-points) to 8.0 min (80 atoms, 24 k-points) on 16 vCPUs, summing to 16 h.", "Our DFT code, PBEsol+U single point, 2 runs (40 atoms, 20 k-points, spin-polarised): 18 to 34 s each on 16 vCPUs (Intel Xeon).", "Our DFT code, PBEsol+U search for the lowest filling of the orbitals (40 atoms, 6 k-points, spin-polarised, light settings): 2.5 min on 4 vCPUs (Intel Xeon).", "Our DFT code, PBEsol+U relaxation, 2 runs (40 atoms, spin-polarised): 48 s (20 k-points, 7 steps) and 83 s (84 k-points, 2 steps) on 16 vCPUs (Intel Xeon).", "Our DFT code, PBEsol+U single point with band energies, 2 runs (40 atoms, 84 k-points, spin-polarised): 85 s (bands at 29 k-points) and 2.0 min (bands at 87 k-points) on 16 vCPUs (Intel Xeon).", "Our DFT code, PBEsol+U DFPT permittivity and Born charges with their ground state (40 atoms, 54 k-points, 96-point k-mesh for the field's response in a reduced basis, spin-polarised): 36 min on 32 vCPUs (Intel Xeon).", "phonopy, phonon spectrum and thermal properties from given force constants (20 atoms): 9 s on 4 vCPUs (AMD EPYC).", "phonopy, phonon density of states from given force constants (20 atoms): 5 s on 4 vCPUs (AMD EPYC).", "Together these used 283 vCPU-hours."]}}